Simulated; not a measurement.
{"formula": "Rh2HfGe", "space_group": "Cmcm", "property": "relaxed structure and formation energy", "method": {"name": "r²SCAN", "program": "dft", "known_error": "On alloys and other crystals with few anions or none in our tests, it missed measured formation enthalpies by 0.05 eV per atom and volumes by 1.5% on average. Its competing phases and elements may have used any of our builds. Put on one zero, their energies agreed within 0.13 meV per atom in nine of ten, but about one magnetic run in fifty ended in another state."}, "notes": ["A learned potential took the relaxation's first steps, and DFT finished it. No distortion of lower symmetry was looked for, except any that an order of spins or orbitals brings, so the crystal may be unstable against one.", "The values with spin–orbit coupling rest on a further run, with no atom moved. All the others leave it out.", "The hull is built from a list of measured and predicted phases of these elements, in the same method. Most of those were relaxed by a learned potential and then loosely by DFT, which in a few left the potential's cell as it was.", "In our tests the cohesive energies of 22 transition metals missed by 0.4 eV per atom on average, and a compound carries its elements' errors in proportion.", "The states at the Fermi level are averaged over about 0.1 eV.", "The formation energy is relative to fcc Rh, hcp Hf and diamond Ge."], "values": {"formation_energy_eV_per_atom": -0.86, "energy_above_hull_meV_per_atom": 48, "cohesive_energy_eV_per_atom": 6.14, "band_gap_eV": 0.0, "states_at_fermi_level_per_eV_per_atom": 0.5, "unenhanced_sommerfeld_coefficient_mJ_per_K2_per_mol_of_atoms": 1.19, "density_g_per_cm3": 12.01, "volume_Å3_per_atom": 15.79, "magnetic_order": "none", "formation_energy_with_spin_orbit_eV_per_atom": -0.861, "band_gap_with_spin_orbit_eV": 0.0, "states_at_fermi_level_with_spin_orbit_per_eV_per_atom": 0.49, "dimensions_of_bonding": 3, "is_polar": false, "nearest_neighbours_Å": {"Rh–Ge": 2.52, "Rh–Hf": 2.78}, "neighbours": {"Rh": "3 Ge at 2.52 Å, 4 Hf (2 at 2.78 and 2 at 2.90 Å) and 4 Rh (1 at 2.89, 1 at 2.92 and 2 at 3.13 Å)", "Hf": "8 Rh (4 at 2.78 and 4 at 2.90 Å), 3 Ge (2 at 2.93 and 1 at 2.96 Å) and 4 Hf (2 at 3.26 and 2 at 3.64 Å)", "Ge": "6 Rh at 2.52 Å and 3 Hf (2 at 2.93 and 1 at 2.96 Å)"}, "shortest_distances_of_other_pairs_Å": {"Ge–Ge": 3.26}, "lowest_mixture_of_other_formulas": [{"formula": "Hf4Rh7Ge6", "space_group": "Im-3m", "share_of_atoms": 0.472, "formation_energy_eV_per_atom": -0.866, "structure_is_by_analogy": true}, {"formula": "Hf2Rh5Ge", "space_group": "Pbam", "share_of_atoms": 0.444, "formation_energy_eV_per_atom": -0.948, "structure_is_from": "Alexandria"}, {"formula": "HfRhGe", "space_group": "Pnma", "share_of_atoms": 0.083, "formation_energy_eV_per_atom": -0.935, "structure_is_from": "the Materials Project"}], "energy_above_that_mixture_meV_per_atom": 48}, "structure": {"cell": {"a": 3.263, "b": 10.782, "c": 7.18}, "sites": [["Rh", "8f", 0, 0.1301, 0.047], ["Hf", "4c", 0, 0.4716, 0.25], ["Ge", "4c", 0, 0.746, 0.25]], "relaxed_in": "r²SCAN", "before_relaxation": {"source": "a calculated one from the Open Quantum Materials Database", "space_group": "Cmcm", "cell": {"a": 3.28, "b": 10.881, "c": 7.221}, "sites": [["Rh", "8f", 0, 0.1294, 0.0465], ["Hf", "4c", 0, 0.4722, 0.25], ["Ge", "4c", 0, 0.7464, 0.25]]}}, "notes_on_the_results": {"notes": ["Learned potentials relaxed some other structures of this formula and put them higher, and DFT didn't calculate them. The nearest is in space group Fm-3m, and is estimated to lie about 115 meV per atom higher.", "The relaxed crystal is itself among the listed phases, one from OQMD.", "No lower state came from starting with parallel spins."]}, "run_times": {"relaxation_and_ground_state": ["The learned potential PET-MAD, first guess at the structure, which DFT may not use (8 atoms): 23 s on 4 vCPUs (AMD EPYC).", "r²SCAN single point, 5 runs (8 atoms): from 9 s (288 k-points, light settings) to 19 s (750 k-points) on 4 vCPUs (AMD EPYC), summing to 67 s.", "r²SCAN relaxation (8 atoms, 288 k-points, 6 steps): 12 s on 16 vCPUs (AMD EPYC).", "r²SCAN single point with band energies (8 atoms, 400 k-points, bands at 301 k-points): 10 s on 16 vCPUs (AMD EPYC).", "r²SCAN single point with density of states (8 atoms, 144 k-points, 1,152-point k-mesh for the density of states): 11 s on 4 vCPUs (AMD EPYC).", "r²SCAN+SOC single point with density of states (8 atoms, 144 k-points, 1,152-point k-mesh for the density of states): 23 s on 16 vCPUs (AMD EPYC).", "Together these used 19 vCPU-minutes."]}}